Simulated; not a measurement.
{"fragment": "SiCl3CH3", "formula": "SiCH3Cl3", "face": "C49-TiSi₂(021)", "about": "Part of a network of reactions for the thermal atomic layer deposition of TiSi2 on itself. The slab was cut from the crystal at rev-vdW-DF2's lattice (a = 3.537, b = 13.585, c = 3.572 Å), and is 8.6 Å thick, with its lowest 56% of atoms held and Si outermost. In rev-vdW-DF2 it had the lowest surface energy, by only 0.1%, of 34 endings of 9 low-index faces that aren't polar, each in its smallest cell, at chemical potentials midway between those of the film's equilibria with its two neighbouring solids. In rev-vdW-DF2's tests of this slab with Cl, CO and an adatom, a finer k-mesh than the energies' moved an energy of adsorption by up to 0.010 eV (0.7%), a wider cell (where the site was the same) by 0.01 eV (0.8%), and more held layers by 0.04 eV (3.3%), where the percentages are of those energies' mean size. By rev-vdW-DF2's static energies this ending would take up more Si even at the film's Si-poor limit, so a lone fragment here binds to a face that would probably be partly covered. The solid TiSi2 of a cycle's reactions is the usual form, against which this one's static energy is -0.015 eV an atom in rev-vdW-DF2. The film is taken to be this form of the crystal, though it may grow in another, or be amorphous.", "method": "Plane-wave PAW DFT. rev-vdW-DF2 made the structures and vibrations, from starts that learned potentials proposed, and r²SCAN+rVV10, optB88-vdW and RPBE are single points on those structures. optB88-vdW is close kin to rev-vdW-DF2, so their agreement shows little, and RPBE has no dispersion, so it binds large fragments too weakly. A star marks what is adsorbed. Each fragment is alone in its cell on a clean face, where a film that grows is crowded and rough. Energies are electronic, with no zero-point energy unless they say so. The slab is Ti30Si60, with its lowest 50 atoms held, in a cell of 1.36 nm² by 27.5 Å, with a dipole correction. Its k-mesh is 2×2 shifted for structures and 3×3 for energies, which are extrapolated from a Gaussian smearing of 0.2 eV. Each energy had a search for lower electronic states. rev-vdW-DF2's also tested for a magnet, and the other methods have spin only where it found one. Free molecules and solids were relaxed in rev-vdW-DF2 too, in cells and meshes of their own, and each method has one cutoff for them and the slab. Atoms count as bonded within 1.22 times the sum of their covalent radii plus 0.1 Å, and hollows of different stacking aren't told apart. Wavenumbers are with the slab held still, so by the reduced mass the stretch of a bond to one of its atoms is too low, by up to about half where that atom is much the lighter.", "search": "The learned potential PET-MAD relaxed 112 starts, which were made by bringing the free molecule down onto the face, so a form that lies behind a barrier isn't among them. It then tried 96 changes to the lowest. Another learned potential relaxed 144 more starts. DFT relaxed 5 of the proposed structures.", "known_errors": ["Against 9 binding energies of H, O and small molecules on Ru, Rh and Ir, derived from measurements, the mean absolute error was 0.33 eV (29% of the mean size) in rev-vdW-DF2, 0.49 (43%) in r²SCAN+rVV10, 0.33 (29%) in optB88-vdW and 0.29 (25%) in RPBE. In rev-vdW-DF2, all of them were too strong. RPBE's error is mostly that of NH₃ and two alkanes, which it binds too weakly or not at all. In rev-vdW-DF2, 7 differences between them of over 0.2 eV (0.61 on average) were 25% off, and 100% had the right sign. So rev-vdW-DF2 missed our pass mark (0.2 eV and 25%, with differences under 50% off and 85% right in sign). Trends between faces are barely tested. No measured case had a halogen, a precursor or a large ligand, or was on Mo or a compound.", "A random 75 early fragments were searched again, about three times as hard and from another seed. In rev-vdW-DF2 that found a state over 0.1 eV lower (3% of a mean formation energy) in 6 of them, by at most 0.8 eV. The larger ones among them had had about 50 to 65 starts on PET-MAD, where later ones have 112."], "adsorption_energy_eV": {"reaction": "SiCl3CH3(g) → SiCl3CH3*", "rev-vdW-DF2": -0.39, "r²SCAN+rVV10": -0.39, "optB88-vdW": -0.49, "RPBE": 0.17, "range": "0.66 eV, 183% of their mean size (0.10 eV without RPBE)", "signs": "differ, but only by RPBE's"}, "formation_energy_eV": {"reaction": "CH4(g) + SiH4(g) + 3 HCl(g) → SiCl3CH3* + 4 H2(g)", "rev-vdW-DF2": -2.76, "r²SCAN+rVV10": -2.88, "optB88-vdW": -2.95, "RPBE": -1.79, "range": "1.16 eV, 45% of their mean size (0.19 eV without RPBE)", "signs": "agree"}, "desorption": {"about": "Whole, by detailed balance with an ideal gas, assuming that every collision sticks with no barrier, on 15 sites a nm². It may react sooner. The adsorbate's atoms vibrate harmonically on a rigid slab, with imaginary modes and those under 50 cm⁻¹ raised to that, which understates the entropy of what is loosely bound.", "°C": [200, 300, 400], "rev-vdW-DF2_zero_point_change_on_adsorbing_eV": 0.01, "free_energy_of_adsorption_at_10_Pa_eV": {"rev-vdW-DF2": [0.82, 1.06, 1.29], "r²SCAN+rVV10": [0.81, 1.05, 1.29], "optB88-vdW": [0.71, 0.95, 1.18]}, "log10_rate_constant_per_s": {"rev-vdW-DF2": [12.6, 13.1, 13.4], "r²SCAN+rVV10": [12.5, 13.0, 13.4], "optB88-vdW": [11.4, 12.1, 12.6], "range": [1.2, 1.0, 0.8]}, "unbound_at_this_structure_or_too_weakly_bound_for_a_rate_in": ["RPBE"]}, "in_rev-vdW-DF2": {"bonded": "no bond to the slab", "bonds_to_the_slab_Å": "none, and the nearest contact is 3.16 Å", "own_bonds_Å": {"C1–H2": 1.1, "C1–H3": 1.1, "C1–H4": 1.1, "C1–Si5": 1.85, "Si5–Cl6": 2.06, "Si5–Cl7": 2.05, "Si5–Cl8": 2.06}, "bader_charge_e": -0.05, "bader_charges_e": {"C1": -0.76, "H2": 0.04, "H3": 0.04, "H4": 0.04, "Si5": 2.82, "Cl6": -0.75, "Cl7": -0.74, "Cl8": -0.75}, "work_function_eV": {"clean": 4.95, "with_it": 4.99}, "largest_move_of_a_slab_atom_Å": 0.02, "wavenumbers_cm-1": "13i 9 15 28 33 42 146 151 163 206 210 219 422 535 552 737 792 795 1243 1391 1394 2943 3022 3035", "structure_Å": "C1 0.00 0.00 3.41; H2 0.10 0.06 2.32; H3 0.00 1.02 3.83; H4 0.86 -0.55 3.82; Si5 -1.57 -0.86 3.85; Cl6 -1.61 -2.76 3.04; Cl7 -1.78 -1.04 5.88; Cl8 -3.21 0.16 3.13"}, "run_times": ["a search for a fragment's poses with the learned potential PET-MAD (98 atoms): 634 s on 16 vCPUs (Intel Xeon).", "relaxations with a learned potential, and not DFT (98 atoms): 20 s on one shared H100.", "rev-vdW-DF2 relaxation of a slab, 6 runs (90 to 98 atoms): 52 to 524 s each on 16 vCPUs (AMD EPYC, Intel Xeon).", "rev-vdW-DF2 single point on a slab, with a search for lower electronic states, 3 runs (90 to 98 atoms): 22 to 672 s each on 16 vCPUs (AMD EPYC, Intel Xeon).", "r²SCAN+rVV10 single point on a slab, with a search for lower electronic states, 2 runs (90 to 98 atoms): 124 to 258 s each on 16 vCPUs (AMD EPYC).", "optB88-vdW single point on a slab, with a search for lower electronic states, 2 runs (90 to 98 atoms): 68 to 128 s each on 16 vCPUs (AMD EPYC, Intel Xeon).", "RPBE single point on a slab, with a search for lower electronic states, 2 runs (90 to 98 atoms): 38 to 64 s each on 16 vCPUs (AMD EPYC, Intel Xeon).", "rev-vdW-DF2 force constants of an adsorbate by finite differences in the DFT code, 2 runs (98 atoms): 625 to 662 s each on 16 vCPUs (Intel Xeon)."]}